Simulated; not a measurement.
{"formula": "ZrSe3", "space_group": "P2_1/m", "property": "barrier to an atom's migration", "of": {"atom": "Se", "mechanism": "vacancy", "path": "the easiest that leads in all three directions"}, "method": {"name": "r²SCAN+rVV10 in a supercell, on paths from nudged elastic bands in the learned potential PET-MAD", "program": "The DFT code, with UPET 0.3.1 and ASE 3.30 for the paths", "known_error": ""}, "notes": ["The barrier is the least energy, above the lowest form of one isolated vacancy, at which the hops that were found join into one network in three directions. The energy to make the vacancy, its binding to other defects, and zero-point motion are left out.", "The supercell has 48 atoms and repeats every 10.3 Å, with the crystal's lattice held. The supercell is neutral, but its vacancy may pass charge to the crystal's bands, and a real one may be charged.", "The potential's own figures, the hops' lengths and the size corrections come from structures that the learned potential PET-MAD relaxed and DFT didn't. The potential was trained on r²SCAN.", "Each energy has its own size correction, for the strain between the defect and its periodic copies, which the potential finds in a cell of 288 atoms.", "An element's sites are numbered in the order in which the structure lists them.", "The search follows a limited number of forms and hops, and can miss a lower path.", "Fixed settings of the search for hops, unless a run says otherwise: BFGS relaxes the defect's forms to 0.015 eV/Å or for 150 steps, whichever comes first. Each hop is first relaxed halfway along, in up to 5 of the roomiest ways past the atoms in between. Only hops that may bear on a barrier, and a few more, get a band, by one of those ways. Another way gets one only if its middle lies below that band's top, so a lower way can be missed. A band starts with 5 to 9 images between its ends, and has springs of 1 eV/Å² and the improved tangent. FIRE moves it to 0.3 eV/Å or for 25 steps, and then, with its top image climbing and looser limits for the others, to 0.04 eV/Å or for 80 steps. A band that passes a resting place is split there. A top image that hasn't settled is then moved on its own, by BFGS. A hop is given up if its ends relax to other places, if over 0.12 eV/Å is left on its top image, or if an atom jumps over 2.2 Å between images. In a larger cell BFGS relaxes each form and saddle to 0.01 eV/Å or for 110 steps, with a saddle kept from moving along its unstable mode, or along its band if none is found. It counts as lost there if its fastest atom's distance to one of its 4 nearest neighbours changes by over 0.3 Å. Any band still running 120 minutes into the search is stopped, and so is any relaxation at 180 minutes.", "Fixed settings of the denser bands in PET-MAD: up to 12 hops that still have no saddle, and may decide the easiest path or the barrier that was asked for, get such bands from two starts, and keep the lower. Those have 7 to 35 images between their ends, whatever number the run has set, and springs of 5 eV/Å². FIRE moves them whole for up to 250 steps, and only then do their top images climb, by BFGS. They are given up 220 minutes into the search, and in this potential the search's other two limits on time are 180 minutes longer than usual.", "Fixed settings of DFT's correction of a hop: it takes up to 10 quasi-Newton steps, which start from the potential's force constants and move no atom over 0.2 Å. They end once the next is predicted to change the energy by under 0.02 eV, or 0.06 after the last that is allowed, and that change is added. A saddle whose first forces reach 0.15 eV/Å (rms) is also tested by a step off it, if any step is left."], "caution": "Some of these results are doubtful; see the notes after them.", "values": {"barrier_in_all_three_directions_eV": 3.25, "hops_calculated_in_DFT": [{"between": "the split form on Se1/Se2 and Se3", "atoms_move_by_Å": [3.53, 1.13], "saddle_above_the_lowest_form_eV": 2.93}, {"between": "the split form on Se1/Se2 and Se3", "atoms_move_by_Å": [3.58, 1.22], "saddle_above_the_lowest_form_eV": 2.93}, {"between": "the split form on Se1/Se2 and Se3", "atoms_move_in_step": false, "atoms_move_by_Å": [3.78, 1.13], "saddle_above_the_lowest_form_eV": 3.25}, {"between": "Se3 and Se3", "length_Å": 3.46, "saddle_above_the_lowest_form_eV": 3.43}, {"between": "Se3 and Se3", "length_Å": 3.47, "saddle_above_the_lowest_form_eV": 3.66}], "neighbours_of_the_atom_that_moves_farthest": {"at_the_limiting_saddle": "3 Zr at 2.62 to 3.04 Å and 1 Se at 2.40 Å", "nearest_other_atom_there": "Se at 3.15 Å", "nearest_Zr_there_had_they_not_moved": "1.79 to 2.89 Å", "nearest_Zr_when_it_is_on_its_lattice_site": "4 at 2.73 to 2.89 Å"}, "size_correction_in_the_barrier_eV": -0.19, "by_the_learned_potential_alone": {"barrier_in_all_three_directions_eV": 2.9, "energies_along_the_limiting_hop_without_size_correction_eV": [0.0, 0.04, 0.16, 1.03, 2.48, 3.09, 2.82, 2.42, 1.94], "limiting_hop_bows_by_Å": 0.8}}, "structure": {"cell": {"a": 5.438, "b": 3.762, "c": 9.494, "beta": 97.56}, "sites": [["Zr", "2e", 0.2144, 0.25, 0.3435], ["Se", "2e", 0.0446, 0.25, 0.8267], ["Se", "2e", 0.6141, 0.25, 0.8326], ["Se", "2e", 0.737, 0.25, 0.4456]], "relaxed_in": "r²SCAN+rVV10", "starting_structure": "a measured one from the Crystallography Open Database"}, "ground_state": {"method": "r²SCAN+rVV10", "program": "dft", "energy_above_hull_meV_per_atom": 0, "magnetic_order": "none"}, "notes_on_the_results": {"notes": ["As the potential relaxes it, without DFT, the vacancy is split, with one Se between two empty sites, Se1 and Se2, that lie 2.35 Å apart (that Se has 2 Zr at 2.59 Å and 13 Se at 3.70 to 4.30 Å). It is 1.83 eV higher at Se3. A plain vacancy at Se1 or Se2 isn't stable.", "For the vacancy, DFT's energy is that of a structure which the potential relaxed and DFT didn't, since DFT's forces on it were already small. The path also needs 2 other kinds of hop, with lower saddles, which this calculation left to the potential.", "The supercell's net moment is 0.0 μB with the vacancy at rest, and 0.3 at the saddle. Each was started from one pattern of spins, and other states of the spins or orbitals, which weren't searched, could shift the barrier.", "On the potential's vacancy and saddle, r²SCAN+rVV10 found forces of 0.29 eV/Å (rms). Relaxing the saddle in r²SCAN+rVV10 moved atoms by up to 0.25 Å. That took 3 steps for the saddle.", "Of 34 candidate hops, the potential has a finished band for 24. The search dropped 7 of the 34 beforehand, for lying over about 5 eV halfway or for sliding to another resting place. With no correction for the cell's size, it has the limiting hop's top at 3.09 eV. The lowest hops that this calculation left to the potential are one from the split form on Se1/Se2 to the split form on Se1/Se2, in which 3 atoms move together, by 3.88, 1.13 and 1.13 Å, with its top at 1.66 eV; one from the split form on Se1/Se2 to the split form on Se1/Se2, in which 3 atoms move together, by 3.76, 1.13 and 1.13 Å, at 1.90 eV; one from the split form on Se1/Se2 to the split form on Se1/Se2, in which 3 atoms move together, by 4.03, 1.22 and 1.22 Å, at 1.96 eV. Those with no finished band include one from the split form on Se1/Se2 to the split form on Se1/Se2, in which 4 atoms move, by 3.76, 3.09, 1.22 and 1.13 Å, whose roughly relaxed middle lies at 3.10 eV.", "The easiest path, which crosses the crystal along b, takes 1.69 eV, by a calculation that rests partly on structures which only the potential relaxed.", "For such a defect a potential can be much farther from DFT than for a simple ion in a salt. To the potential this lattice is squeezed, with a mean pressure of 1.2 GPa, which can shift its own values.", "In the supercell the potential has 1.66 eV for the saddle that limits its own easiest path, and on the same structures, with no atom moved, a second potential, PET-OMat, has 1.46 eV.", "The remaining notes are on the crystal's structure and ground state.", "At its size, the gap in r²SCAN+rVV10 is typically 20 to 40% too narrow, by our tests, and can be under half the real one."]}, "run_times": {"this_property": ["The learned potential PET-MAD, relaxations and nudged elastic bands for a vacancy's hops, then single points of the smaller cell in PET-OMat (47 atoms, at least 24 paths, minima and saddles relaxed again with 287 atoms): 68 min on 16 vCPUs (Intel Xeon).", "The learned potential PET-MAD, finite-difference Hessian to precondition DFT's steps, 6 runs (47 atoms): 24 to 34 s each on 4 vCPUs, summing to 2.9 min.", "r²SCAN+rVV10 single point, 20 runs (47 atoms, 4 k-points, spin-polarised): 16 to 78 s each on 16 vCPUs, summing to 12 min.", "Together these used 22 vCPU-hours."]}}